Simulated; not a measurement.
{"material": "amorphous SiO₂/largely crystalline HfO₂ with an oxide layer of 75% Ti and 25% C", "family": "dipole layers between amorphous silica and largely crystalline hafnia", "design": {"dopant": "Ti", "codopant": "C", "share": 25}, "added_cations_1e14_per_cm2": {"C": 1.81, "Ti": 5.44}, "method": "Learned potentials made this structure. NEP89 quenched the two films, and PET-MAD relaxed them, and then, with every mass set to 25 u, melted the middle of the stack at 5000 K, held it at 3200 K for 4.5 ps, cooled it to 1400 K in 9 ps and then to 100 K, and relaxed it. r²SCAN at 500 eV (PAW, Γ point, dipole correction) then relaxed it for up to 12 steps, towards 0.12 eV/Å. Atoms tagged 0 stayed where the potentials put them, and those tagged 2 moved as one body. The undoped stacks' and crystalline oxides' values were calculated beforehand in the DFT code, with the same PAW files. A threshold shift is the vacuum step of a blank, which is the same stack with a layer of HfO₂, less this stack's. In trials with C alone, no chain of bonds joined the silica to the hafnia in 12 of 16 cells. The shift of such a cell is that of two separate faces with the oxide between them, and not of a bonded gate stack. About half of the carbon was free CO₂.", "check_against_measurements": "This method missed its check: for six elements, differences between mean shifts were 0.32 V off, where 0.25 was allowed and predicting no change gives 0.44. That supports a large change's direction, and not its size. The other quantities are unchecked. No measured shift was compared for C. Measured with Ti alone, in other stacks: about +0.25 V for 1 nm of its oxide (Maeng et al., Applied Physics Letters 96, 082905, 2010).", "limits": "There is no silicon channel, gate metal or fixed charge, and the layer was put at the interface by hand. The potentials have no explicit long-range electrostatics. PET-MAD's energies favour large dipoles more than r²SCAN's do, so it probably exaggerates differences between layers. The slab's free faces can set its gap. The melt's height is fixed by an assumed volume for each oxide, which the added thickness mostly repeats.", "note": "This is one small glass. Its step scatters from glass to glass by 0.6 to 1.2 V, depending on the layer, so only the mean of many is a prediction. A state's shares are as the DFT code divides it among the atoms, and another division would give other shares.", "zero_of_the_shifts": "The blank only adds HfO₂ to HfO₂, which should shift nothing, yet its vacuum step lies 0.26 ± 0.05 V from that of the stack with no layer, for an unknown cause. So the zero of these shifts is unsure by about that much, and those from the blank were mostly more negative than the measured ones. This layer's mean shift is negative from the blank and positive from the stack with no layer, so the calculation doesn't show which way it moves a threshold.", "threshold_shift_of_all_cells_V": {"mean": -0.143, "standard_error": 0.059, "cells": 124, "mean_from_the_stack_with_no_layer": 0.131}, "r2SCAN": {"vacuum_step_hafnia_less_silica_eV": -2.065, "slab_gap_eV": 3.135, "highest_filled_state_shares": {"Si": 0.04, "O": 0.95, "Hf": 0.0, "Ti": 0.01, "C": 0.0}, "lowest_empty_state_shares": {"Si": 0.0, "O": 0.21, "Hf": 0.02, "Ti": 0.77, "C": 0.0}, "threshold_shift_V": -0.017, "largest_force_left_eV_per_angstrom": 0.072, "dopants": {"C": {"effective_coordination_number": 2.0, "oxygen_bond_angstrom": 1.159, "share_of_its_oxygens_on_Si": 0.0, "share_of_its_oxygens_on_Hf": 0.25}, "Ti": {"effective_coordination_number": 4.3, "oxygen_bond_angstrom": 1.88, "share_of_its_oxygens_on_Si": 0.3, "share_of_its_oxygens_on_Hf": 0.5}}, "Si_O_Si_bridges": 45, "oxygens_on_one_Si": 6, "O_O_bonds": 0}, "structure_from_the_learned_potentials": {"cell_angstrom": [10.5, 10.5, 29.0], "elements": "Si Si Si O O Si O Si O O O O O Si O Si O Si O O O Si O O Si O O O O O Si Si Si O Si Si O Si O O O O Si O Si O O O O O Si Si O O O Si Si O O O Si O O Si O O O O O O O O Hf O O O Hf O O O O O O O O O O O Hf Hf O O O O Hf O Hf Hf Hf Hf Hf O O O O Hf O Hf O Hf Hf O O O O Hf O O Hf O Hf Hf Hf O O Hf Hf O Hf Hf O O O O Hf O O O O O O O O O O O O Ti C C O O Ti Ti O O O O O O O Ti Ti Ti O O O O", "tags": "100000100111101010100010000011111100110000011010001111111110111101101000122212212212222111111221112121211212122211211122211221112212212111221221111111111111111111111111", "positions_angstrom": [[4.385, 6.331, 11.729], [4.351, 6.326, 8.696], [2.448, 8.462, 7.848], [2.838, 4.144, 6.007], [7.627, 9.33, 5.15], [5.653, 1.527, 7.597], [5.049, 0.844, 8.916], [7.677, 0.293, 5.844], [6.146, 0.677, 6.278], [0.497, 4.497, 12.466], [5.992, 9.849, 12.934], [3.886, 6.5, 10.208], [4.627, 7.646, 12.598], [7.079, 5.138, 5.95], [8.172, 10.124, 11.419], [1.261, 4.443, 6.257], [1.981, 4.266, 10.334], [0.442, 7.311, 6.198], [0.309, 10.379, 11.235], [1.574, 8.473, 6.464], [0.241, 3.421, 5.456], [9.214, 2.897, 5.772], [8.546, 5.372, 12.04], [8.537, 1.519, 5.113], [8.112, 7.9, 5.78], [5.745, 7.101, 8.538], [7.882, 7.853, 7.401], [10.353, 6.924, 7.649], [9.899, 3.873, 10.16], [8.484, 9.529, 13.949], [0.074, 7.591, 9.134], [9.436, 10.172, 10.417], [7.412, 6.339, 11.458], [0.312, 6.216, 9.945], [7.291, 6.694, 8.39], [4.309, 4.074, 6.686], [4.163, 1.955, 14.391], [7.512, 9.3, 12.633], [3.362, 9.729, 8.195], [4.557, 2.524, 6.998], [8.149, 4.062, 5.388], [8.451, 0.153, 7.262], [8.473, 1.536, 8.13], [9.514, 8.7, 9.674], [3.916, 10.423, 9.593], [7.405, 5.312, 7.542], [1.449, 8.428, 9.113], [3.285, 7.091, 7.762], [7.002, 2.208, 8.2], [9.685, 7.836, 5.345], [4.294, 9.211, 12.376], [9.551, 4.119, 11.76], [7.836, 6.52, 9.884], [3.1, 5.601, 12.391], [8.726, 2.89, 12.4], [2.597, 2.107, 13.841], [1.857, 0.03, 11.643], [9.15, 0.982, 9.498], [1.913, 0.902, 13.014], [4.376, 4.826, 8.12], [2.053, 4.432, 11.958], [7.48, 7.738, 12.238], [2.774, 3.208, 12.69], [0.659, 4.675, 9.466], [0.984, 4.418, 7.877], [2.683, 0.684, 10.363], [4.7, 9.614, 10.773], [9.368, 2.627, 7.37], [1.617, 2.482, 15.086], [7.318, 6.586, 5.215], [1.026, 5.926, 5.62], [5.529, 4.662, 5.76], [1.38, 9.792, 19.798], [3.858, 6.331, 22.064], [6.345, 1.084, 23.823], [3.858, 9.83, 22.066], [6.802, 2.93, 19.669], [6.387, 6.331, 21.866], [1.14, 6.327, 21.888], [5.293, 4.731, 19.988], [6.344, 4.582, 23.821], [3.545, 1.077, 23.884], [2.835, 9.762, 18.238], [8.785, 8.079, 23.887], [1.099, 4.577, 23.844], [6.345, 8.087, 23.816], [9.114, 2.824, 22.072], [8.51, 8.458, 16.626], [6.699, 10.037, 19.824], [3.974, 8.068, 18.657], [5.764, 7.066, 17.923], [0.052, 4.479, 20.114], [8.229, 6.249, 18.226], [6.387, 9.838, 21.862], [2.396, 6.328, 23.467], [6.419, 3.668, 14.906], [1.556, 6.222, 19.821], [9.392, 4.648, 18.453], [10.232, 1.076, 22.367], [9.289, 1.015, 18.476], [7.638, 9.829, 23.451], [3.118, 6.259, 18.36], [1.141, 9.829, 21.886], [5.273, 1.126, 20.077], [2.546, 4.419, 19.955], [2.396, 2.826, 23.467], [3.936, 9.803, 13.973], [10.229, 4.576, 22.369], [7.747, 8.277, 19.54], [7.637, 6.328, 23.454], [2.396, 9.828, 23.468], [9.114, 9.827, 22.07], [7.807, 4.628, 20.033], [0.006, 1.052, 20.233], [6.389, 2.827, 21.864], [1.473, 2.646, 19.746], [10.393, 4.317, 16.733], [7.861, 1.149, 20.059], [7.637, 2.825, 23.453], [3.545, 8.078, 23.883], [4.976, 4.58, 22.348], [3.967, 4.396, 18.415], [6.72, 6.369, 19.71], [1.142, 2.822, 21.885], [3.86, 2.829, 22.068], [9.51, 7.926, 18.441], [4.025, 0.919, 18.431], [5.911, 5.681, 11.637], [4.975, 8.082, 22.345], [4.977, 1.08, 22.347], [10.456, 9.741, 18.333], [1.101, 8.079, 23.844], [8.783, 4.575, 23.885], [9.138, 2.959, 14.968], [10.23, 8.078, 22.369], [8.349, 2.88, 18.256], [0.305, 6.416, 18.278], [10.472, 8.052, 20.277], [1.101, 1.08, 23.844], [8.787, 1.075, 23.886], [0.408, 2.228, 18.023], [9.115, 6.328, 22.075], [3.544, 4.58, 23.882], [2.507, 8.048, 20.082], [2.629, 9.168, 12.013], [7.069, 1.084, 14.781], [6.072, 2.358, 12.313], [5.111, 2.97, 15.946], [5.52, 2.816, 11.396], [2.697, 7.791, 15.634], [9.516, 0.836, 16.283], [4.966, 3.254, 10.491], [8.248, 10.221, 15.599], [7.732, 2.707, 14.002], [5.243, 7.976, 20.272], [4.76, 1.003, 16.502], [3.668, 7.98, 16.258], [1.73, 7.603, 15.051], [2.977, 2.645, 18.249], [2.565, 0.968, 20.053], [4.076, 4.305, 16.351], [0.097, 2.686, 16.09], [6.746, 8.585, 17.261], [5.206, 0.21, 14.787], [5.366, 9.624, 18.308], [5.582, 2.992, 17.998], [6.255, 9.322, 15.719], [7.636, 10.342, 17.886]]}, "structure_after_r2SCAN": {"cell_angstrom": [10.5, 10.5, 29.0], "elements": "Si Si Si O O Si O Si O O O O O Si O Si O Si O O O Si O O Si O O O O O Si Si Si O Si Si O Si O O O O Si O Si O O O O O Si Si O O O Si Si O O O Si O O Si O O O O O O O O Hf O O O Hf O O O O O O O O O O O Hf Hf O O O O Hf O Hf Hf Hf Hf Hf O O O O Hf O Hf O Hf Hf O O O O Hf O O Hf O Hf Hf Hf O O Hf Hf O Hf Hf O O O O Hf O O O O O O O O O O O O Ti C C O O Ti Ti O O O O O O O Ti Ti Ti O O O O", "tags": "100000100111101010100010000011111100110000011010001111111110111101101000122212212212222111111221112121211212122211211122211221112212212111221221111111111111111111111111", "positions_angstrom": [[4.432, 6.113, 11.694], [4.351, 6.326, 8.696], [2.448, 8.462, 7.848], [2.838, 4.144, 6.007], [7.627, 9.33, 5.15], [5.653, 1.527, 7.597], [5.074, 0.817, 8.923], [7.677, 0.293, 5.844], [6.146, 0.677, 6.278], [0.541, 4.279, 12.421], [6.038, 9.672, 12.865], [3.887, 6.404, 10.213], [4.632, 7.45, 12.541], [7.079, 5.138, 5.95], [8.168, 10.034, 11.382], [1.261, 4.443, 6.257], [2.011, 4.177, 10.286], [0.442, 7.311, 6.198], [0.302, 10.315, 11.18], [1.574, 8.473, 6.464], [0.241, 3.421, 5.456], [9.214, 2.897, 5.772], [8.613, 5.253, 12.014], [8.537, 1.519, 5.113], [8.112, 7.9, 5.78], [5.745, 7.101, 8.538], [7.882, 7.853, 7.401], [10.353, 6.924, 7.649], [9.922, 3.839, 10.08], [8.552, 9.283, 13.847], [0.093, 7.558, 9.135], [9.423, 10.122, 10.372], [7.457, 6.181, 11.41], [0.375, 6.191, 9.948], [7.291, 6.694, 8.39], [4.309, 4.074, 6.686], [4.302, 1.652, 14.181], [7.547, 9.132, 12.557], [3.362, 9.729, 8.195], [4.557, 2.524, 6.998], [8.149, 4.062, 5.388], [8.451, 0.153, 7.262], [8.473, 1.536, 8.13], [9.504, 8.652, 9.64], [3.946, 10.378, 9.58], [7.405, 5.312, 7.542], [1.45, 8.423, 9.11], [3.285, 7.091, 7.762], [7.002, 2.208, 8.2], [9.685, 7.836, 5.345], [4.214, 8.975, 12.247], [9.588, 3.994, 11.678], [7.874, 6.434, 9.854], [3.201, 5.324, 12.386], [8.719, 2.728, 12.168], [2.716, 1.844, 13.725], [1.853, -0.143, 11.577], [9.141, 0.959, 9.493], [1.955, 0.624, 13.003], [4.376, 4.826, 8.12], [2.101, 4.213, 11.908], [7.484, 7.582, 12.174], [2.795, 2.921, 12.543], [0.694, 4.653, 9.451], [0.984, 4.418, 7.877], [2.724, 0.606, 10.389], [4.707, 9.488, 10.722], [9.368, 2.627, 7.37], [1.814, 2.241, 15.012], [7.318, 6.586, 5.215], [1.026, 5.926, 5.62], [5.529, 4.662, 5.76], [1.484, 9.309, 19.513], [4.0, 5.857, 21.781], [6.487, 0.611, 23.54], [4.0, 9.356, 21.783], [6.935, 2.489, 19.401], [6.529, 5.857, 21.584], [1.282, 5.853, 21.605], [5.418, 4.269, 19.747], [6.486, 4.108, 23.538], [3.687, 0.603, 23.601], [2.919, 9.265, 17.94], [8.926, 7.605, 23.604], [1.241, 4.104, 23.561], [6.487, 7.613, 23.534], [9.256, 2.35, 21.789], [8.579, 8.032, 16.383], [6.83, 9.598, 19.53], [4.076, 7.585, 18.382], [5.859, 6.575, 17.642], [0.19, 4.034, 19.863], [8.339, 5.788, 17.968], [6.528, 9.364, 21.58], [2.538, 5.854, 23.184], [6.614, 3.397, 14.688], [1.666, 5.761, 19.539], [9.51, 4.189, 18.206], [10.374, 0.602, 22.084], [9.438, 0.601, 18.238], [7.779, 9.355, 23.168], [3.21, 5.796, 18.078], [1.283, 9.355, 21.603], [5.408, 0.68, 19.776], [2.686, 3.977, 19.7], [2.538, 2.352, 23.184], [3.915, 9.536, 13.828], [10.371, 4.102, 22.086], [7.852, 7.841, 19.233], [7.779, 5.855, 23.171], [2.538, 9.354, 23.185], [9.256, 9.353, 21.787], [7.938, 4.177, 19.779], [0.152, 0.589, 19.96], [6.531, 2.353, 21.581], [1.637, 2.205, 19.494], [10.36, 3.956, 16.401], [8.0, 0.684, 19.8], [7.779, 2.351, 23.17], [3.686, 7.604, 23.6], [5.118, 4.106, 22.065], [4.106, 3.954, 18.152], [6.833, 5.913, 19.43], [1.284, 2.348, 21.602], [4.002, 2.355, 21.785], [9.608, 7.462, 18.144], [4.11, 0.404, 18.174], [5.965, 5.501, 11.577], [5.117, 7.608, 22.062], [5.119, 0.606, 22.064], [10.544, 9.29, 18.063], [1.242, 7.606, 23.561], [8.925, 4.101, 23.602], [9.317, 2.483, 14.628], [10.372, 7.604, 22.086], [8.458, 2.429, 18.005], [0.409, 5.949, 17.999], [10.589, 7.577, 19.984], [1.243, 0.606, 23.561], [8.929, 0.601, 23.603], [0.503, 1.931, 17.816], [9.256, 5.854, 21.792], [3.685, 4.106, 23.599], [2.629, 7.581, 19.815], [2.574, 8.938, 11.842], [7.122, 0.807, 14.716], [6.111, 2.062, 12.08], [5.318, 2.615, 15.722], [5.511, 2.631, 11.258], [2.803, 7.329, 15.263], [9.664, 0.49, 16.104], [4.903, 3.175, 10.444], [8.299, 9.954, 15.497], [7.825, 2.37, 13.774], [5.354, 7.481, 19.991], [4.873, 0.662, 16.316], [3.753, 7.475, 15.935], [1.862, 7.178, 14.622], [3.15, 2.187, 18.026], [2.682, 0.474, 19.776], [4.216, 3.9, 16.094], [0.192, 2.328, 15.852], [6.819, 8.102, 16.948], [5.265, -0.124, 14.592], [5.468, 9.15, 18.046], [5.784, 2.69, 17.707], [6.282, 8.937, 15.492], [7.732, 9.972, 17.576]]}, "run_times": ["melt and quench of 2 cells with the learned potential PET-MAD, 64 runs (168 atoms): 2,254 to 6,858 s each on 4 vCPUs (AMD EPYC, Intel Xeon).", "r²SCAN relaxation, 124 runs (168 atoms): 97 to 1,110 s each on 16 vCPUs (AMD EPYC, Intel Xeon).", "HSE06 single point, 4 runs (168 atoms): 434 to 783 s each on 16 vCPUs (AMD EPYC, Intel Xeon)."]}